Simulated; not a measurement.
{"property": "energy of a planar fault", "host": "Ti", "host_structure": "hcp", "fault": "I1 stacking fault on (0 0 0 1)", "condition": "+2% of biaxial strain", "series": ["The I1 stacking fault on (0 0 0 1) in hcp Ti, by biaxial strain"], "definition": "The energy is the excess over the perfect crystal, for each unit of the fault's area. The strain lies in the fault's plane, and the crystal is free along the normal.", "method": "r²SCAN, with plane waves and PAW, in a periodic cell of 11 atoms with no vacuum, and one fault in its 25 Å. The stacking defines the structure, so none was searched for. The atoms and the cell relaxed along the normal, keeping the threefold symmetry. The plane waves faded out smoothly about a cutoff of 360 eV, with Gaussian smearing of 0.2 eV, and energies are taken to zero width. It was relaxed on 20×20×3 (generalised) k-points, and its energy is on 37×37×5 (generalised). The DFT code's search for lower electronic states ran on each final structure, and included magnetic ones. PBEsol, RPBE and LDA repeated it as single points on r²SCAN's structures, at 330, 330 and 330 eV. The structures were scaled by 0.989 for PBEsol, 1.011 for RPBE and 0.976 for LDA, which brings the pure host to that functional's own volume. There is no spin–orbit coupling, and no vibration or temperature. Neighbours are listed out to 3.51 Å, or to 1.22 times the nearest one's distance if that is more.", "known_errors": "Against measured intrinsic faults in eight fcc metals, three of them from compilations, the median error was 7% (11 mJ/m²) in r²SCAN, 9% in PBEsol and 21% in RPBE. Other stackings weren't checked, nor any hcp metal but Co. Cells half as long again moved 14 faults' energies by 1.2 mJ/m² (0.5%) on average, and at most by 9 (2.5%). A metal's expansion is an estimate, corrected by the finer mesh's stress and a guessed stiffness, and can differ by 0.05 Å from its relaxed structure's. The effect of strain or of carriers hasn't been checked against measurements.", "fault_energy_mJ_per_m2": {"r2SCAN": 199, "PBEsol": 191, "RPBE": 171, "LDA": 202}, "agreement": "The methods agree on the sign. They span 31, or 16% of their mean size.", "at_the_fault_r2SCAN": {"energy_for_each_cell_of_the_plane_meV": 96.3, "area_of_that_cell_ang2": 7.77, "on_the_coarser_mesh_mJ_per_m2": 199, "expansion_along_the_normal_ang": 0.06, "layers_by_cubic_or_hexagonal_stacking": "hhhhhchhhhh", "nearest_inequivalent_atoms": [{"element": "Ti", "height_ang": -4.6, "stacking": "hexagonal", "neighbours_ang": "3 Ti at 2.857, 3 Ti at 2.877, 6 Ti at 2.995"}, {"element": "Ti", "height_ang": -2.3, "stacking": "hexagonal", "neighbours_ang": "6 Ti at 2.878, 6 Ti at 2.995"}, {"element": "Ti", "height_ang": 0.0, "stacking": "cubic", "neighbours_ang": "6 Ti at 2.880, 6 Ti at 2.995"}]}, "perfect_crystal_r2SCAN": {"space_group": "P6_3/mmc (194)", "unstrained_cell_to_which_the_indices_refer": {"a_ang": 2.936, "b_ang": 2.936, "c_ang": 4.639, "alpha": 90.0, "beta": 90.0, "gamma": 120.0}, "bulk_modulus_at_fixed_shape_and_sites_GPa": 117, "stress_xx_yy_zz_GPa_tension_positive": [4.1, 4.1, 0.0], "atoms": [{"element": "Ti", "neighbours_ang": "6 Ti at 2.865, 6 Ti at 2.995"}]}, "structure_r2SCAN": {"space_group": "R-3m (166)", "cell_ang": [[2.995, 0.0, 0.0], [1.497, 2.593, 0.0], [-1.497, 0.864, 25.184]], "atoms_ang": ["Ti 0.000 0.000 -0.029", "Ti 1.497 0.864 2.254", "Ti 1.497 2.593 4.543", "Ti 1.497 0.864 6.818", "Ti 1.497 2.593 9.118", "Ti 1.497 0.864 11.420", "Ti 0.000 1.729 13.723", "Ti 1.497 0.864 16.023", "Ti 0.000 1.729 18.298", "Ti 1.497 0.864 20.587", "Ti 0.000 1.729 22.870"]}, "run_times": ["r²SCAN relaxation of the perfect crystal, in the DFT code (2 atoms): 17 s on 8 vCPUs (AMD EPYC).", "r²SCAN relaxation of a fault, with single points of it and of the perfect crystal, in the DFT code (11 atoms): 743 s on 16 vCPUs (Intel Xeon).", "PBEsol search for the perfect crystal's volume, in the DFT code (2 atoms): 5 s on 8 vCPUs (AMD EPYC).", "PBEsol single points on r²SCAN's structures, in the DFT code (11 atoms): 55 s on 16 vCPUs (AMD EPYC).", "RPBE search for the perfect crystal's volume, in the DFT code (2 atoms): 7 s on 8 vCPUs (AMD EPYC).", "RPBE single points on r²SCAN's structures, in the DFT code (11 atoms): 72 s on 16 vCPUs (AMD EPYC).", "LDA search for the perfect crystal's volume, in the DFT code (2 atoms): 5 s on 8 vCPUs (AMD EPYC).", "LDA single points on r²SCAN's structures, in the DFT code (11 atoms): 78 s on 16 vCPUs (AMD EPYC)."]}